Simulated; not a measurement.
{"what": "Modifying a surface, as before an etch: added HF, on α-cristobalite SiO₂(101) with 4.9 single silanols per nm²", "coverage": "8 HF molecules in the cell, which is 4.9 per nm², or 2 for each (1×1) cell of the unreconstructed face", "series": "The coverage changes, through 1, 2, 4, 6 and 8 in the cell.", "method": "Plane-wave PAW DFT in our DFT code, with a smooth cutoff centred on 570 eV, a Γ-centred 2×2 mesh, a dipole correction, and Gaussian smearing of 0.02 eV, extrapolated to zero. Slabs and gases were relaxed in r²SCAN+rVV10. RPBE, rev-vdW-DF2 and HSE06 are single points on the r²SCAN+rVV10 structures and lattice, and of those only rev-vdW-DF2 has dispersion. The cell keeps the untreated lattice, so a modified layer can be strained. Energies have no zero-point, thermal or spin–orbit terms, and none is a barrier. Each slab's energy had a search for lower electronic states, spin-polarised ones included (a lighter one in HSE06). Each gas is the lowest of a few shapes, in each functional's own lowest spin, which needn't be the measured ground state.", "starting_surface": "H₁₆O₆₄Si₃₂, over 163.2 Å². The slab was cut from the bulk crystal, with two sheets of tetrahedra. Its lowest layers are held at the bulk's places, and their cut bonds are capped with H. Its top was annealed with the learned potential PET-MAD-S 1.6, and r²SCAN+rVV10 then chose among several forms.", "search": "Basin hopping with short anneals, on the learned potentials PET-MAD-XS and PET-MAD-S (1.6), which have no spin, tried 19,798 structures, with the added atoms on the surface, in its bonds and beneath it. The lowest structures with other added elements were also tried here, first on a learned potential. The surface's own atoms could move, but none was added or lost. A structure didn't count if a molecule had come off (but for a hydride that hydrogen bonds hold), if two like added atoms had bonded, if one lay among the held atoms, or if it stood over 6 Å above the starting top. DFT calculated 16 of them and relaxed 12, with PET-MAD-S choosing the optimiser's steps. The lowest in this cell needn't be the real surface's form, nor one that it can reach.", "known_errors": "This surface's values haven't been checked against measurements. On elemental metals, r²SCAN+rVV10 overbound 14 measured adatoms by a mean 12% of their bonds (0.41 eV), and RPBE erred by 5%. Against nine measured enthalpies of reactions among main-group gases, the bare electronic energies were off by a mean 2% (0.16 eV) in r²SCAN+rVV10, 8% in RPBE, 5% in rev-vdW-DF2 and 2% in HSE06. Against four of tungsten's fluorides, which also lack spin–orbit coupling, r²SCAN+rVV10 overbound by a mean 7% (0.9 eV). Removal energies haven't been checked against measurements, and aren't etch rates. They can jump by several eV between coverages, with how well the hole heals. Of about 1,600 whose remaining atoms another calculation also reached, a fifth were over 10% lower with the rest in its lowest known form. RPBE's removal energies can be far below the others'. In one test each on Si, TiN and HfO₂, relaxing the slabs in RPBE at its own volume raised them by 1, 5 and 19% (up to 0.65 eV), which closed under a fifth of that difference. A second search, twice as hard and from another seed, ended over 0.05 eV a cell above or below the first in 3 of 78 plain overlayers, and in 33 of 76 rebuilt layers. Those 33 differed by a median 3% of the mean reaction energy (0.04 eV), and four by over 10%. On the same structures and one k-point, VASP differed from our DFT code by a mean 0.7% in both 173 reaction energies (0.01 eV) and 100 removal energies (0.03 eV).", "lowest_structure_in_r²SCAN+rVV10": "The added atoms lie on the surface, and break none of its back bonds. Still whole: 0 of the 8 HF. Formed, and still on the surface: 6 H₂O and 1 H₃O⁺.", "reaction_energies_eV (negative is downhill)": [{"reaction": "HF(g) → HF(surface, split or whole)", "mean_from_the_starting_surface": {"r²SCAN+rVV10": -0.88, "RPBE": -0.62, "rev-vdW-DF2": -0.81, "HSE06": -0.75}, "methods_on_its_sign": "they agree", "mean_from_6_to_8_in_the_cell": {"r²SCAN+rVV10": -0.7, "RPBE": -0.55, "rev-vdW-DF2": -0.64, "HSE06": -0.59}}], "taking_off_an_atom": {"about": "The energy to take one atom of the surface into the gas, alone or with ligands from within 5 Å. PET-MAD-S ranked up to 12 unlike atoms that have enough within that reach, mostly with only their own and the nearest others, and DFT relaxed what the easiest of those left behind. That had no further search, so each value is an upper bound on its reaction's energy in this cell. A lone atom was taken from a modified site. Bonds and moves are net changes, since a like atom can drop into the hole. Only these products were tried.", "from_this_surface": [{"leaves_as": "SiF₄(g)", "its_unpaired_electrons_in_r²SCAN+rVV10": 0, "energy_eV": {"r²SCAN+rVV10": 5.04, "RPBE": 4.02, "rev-vdW-DF2": 4.62, "HSE06": 4.58}, "methods_on_the_sign": "they agree", "bonds_cut": {"Si–O": 3, "Si–F": 2}, "net_bonds_gained_by_the_rest": {"Si–O": 3, "O–H": -1, "F–H": 1, "Si–F": -1}, "its_ligands": "It had 1 of its 4 ligands, and took 3 from other atoms.", "atoms_tried": 4, "largest_move_of_the_rest_Å": 7.45}, {"leaves_as": "H₂O(g)", "its_unpaired_electrons_in_r²SCAN+rVV10": 0, "energy_eV": {"r²SCAN+rVV10": 0.65, "RPBE": 0.43, "rev-vdW-DF2": 0.63, "HSE06": 0.58}, "methods_on_the_sign": "they agree", "its_ligands": "It had 2 of its 2 ligands already.", "atoms_tried": 6, "largest_move_of_the_rest_Å": 1.38}]}, "the_modified_layer": {"about": "All in r²SCAN+rVV10, as means over each group. For the surface's own atoms, two numbers are the values before and after the modification. Bonds are judged by distance. A back bond joins two of the starting surface's atoms, other than H and terminal groups, and counts as broken once it's 25% longer or another atom has gone into it. ICOHP (more negative for a stronger covalent bond, and not a bond energy) and the bond order ICOBI come from our DFT code's own, still provisional projection, and compare only between bonds of the same elements. Bader's charges are left out where their basins are in doubt. Löwdin's depend on the projection, and show only trends.", "added_atoms": [{"atoms": "7 F, bonded to 1 Si", "height_over_those_Å": 1.45, "Bader_charge_e": -0.86, "Löwdin_charge_e": -0.47, "F–Si": {"length_Å": 1.576, "ICOHP_eV": -9.08, "ICOBI": 0.67}}, {"atoms": "1 F, held by hydrogen bonds alone", "Bader_charge_e": -0.8, "Löwdin_charge_e": -0.57}, {"atoms": "8 H, bonded to 1 O", "height_over_those_Å": -0.17, "Bader_charge_e": 0.64, "Löwdin_charge_e": 0.41, "H–O": {"length_Å": 0.994, "range_Å": [0.96, 1.03], "ICOHP_eV": -8.9, "ICOBI": 0.71}}], "lowest_and_highest_added_atom_over_the_starting_top_Å": [-0.62, 3.48], "mean_distance_to_the_nearest_like_added_atom_Å": {"F": 3.7, "H": 2.01}, "the_surface's_atoms": [{"atoms": "3 O, bonded to 1 H of the added atoms", "rise_Å": 1.14, "Bader_charge_e": [-1.45, -1.22], "change_of_Löwdin_charge_e": 0.07}, {"atoms": "3 lifted O, bonded to 1 H of the added atoms", "rise_Å": 2.94, "Bader_charge_e": [-1.45, -1.22], "change_of_Löwdin_charge_e": 0.08}, {"atoms": "1 lifted O, bonded to 2 H of the added atoms", "rise_Å": 3.57, "Bader_charge_e": [-1.45, -1.26], "change_of_Löwdin_charge_e": 0.18}, {"atoms": "7 Si, bonded to 1 F of the added atoms", "rise_Å": -0.02, "Bader_charge_e": [3.35, 3.37], "change_of_Löwdin_charge_e": 0.07, "back_bonds_an_atom": {"before": 3.0, "kept": 3.0}, "kept_back_bonds": {"to": "O", "length_Å": [1.618, 1.609], "ICOHP_eV": [-8.98, -9.15], "ICOBI": [0.752, 0.767]}}], "broken_back_bonds_in_the_cell": 0, "held_by_hydrogen_bonds_alone": {"H₂O": 6, "H₃O⁺": 1, "F⁻": 1}}, "levels_eV": {"about": "The edges are the highest filled and lowest empty levels on the mesh, from the vacuum over the top face. The whole slab's are often states of its untreated back. They are a thin slab's, which may be surface states, and aren't the bulk's ionisation energy or electron affinity.", "edges": {"r²SCAN+rVV10": {"before": {"whole_slab": [-8.3, -1.58]}, "after": {"whole_slab": [-7.99, -2.3]}}, "HSE06": {"before": {"whole_slab": [-9.16, -1.4]}, "after": {"whole_slab": [-8.99, -2.05]}}}, "rise_of_the_vacuum_level_over_the_held_atoms'_potential": {"r²SCAN+rVV10": 1.01, "RPBE": 0.98, "rev-vdW-DF2": 0.99, "HSE06": 1.03}}, "other_structures": {"others_that_r²SCAN+rVV10_relaxed_to_within_0.01_to_0.2_eV_a_cell": 4, "some_with_other_sites_or_bonds (which needn't be the next lowest)": [{"r²SCAN+rVV10_energy_above_this_one_eV_a_cell": 0.18, "added_atoms": "8 F bonded to 1 Si; 8 H bonded to 1 O. Broken bonds of the surface's own: 8."}]}, "structure": {"about": "Relaxed in r²SCAN+rVV10, in Cartesian Å, and without its 52 deepest atoms.", "cell": [[12.857, 0.0, 0.0], [-2.052, 12.692, 0.0], [0.0, 0.0, 28.0]], "added": ["H 3.91 2.91 13.81", "H 3.37 4.39 13.44", "H 2.44 1.60 13.33", "H 2.58 5.36 11.94", "H 0.33 2.21 11.84", "F 5.55 4.05 11.76", "H 5.70 1.01 11.38", "H 6.43 2.89 11.23", "H 4.55 5.11 11.03", "F 8.69 8.49 10.24", "F -0.40 5.30 10.24", "F 4.93 11.65 10.23", "F 8.78 4.70 9.80", "F 12.49 1.55 9.78", "F 1.41 11.11 9.75", "F 5.11 8.02 9.70"], "others": ["O 3.30 1.45 13.75", "O 4.22 3.87 13.72", "H 3.83 0.97 13.10", "H 4.88 3.93 12.86", "O 2.15 5.05 12.77", "H 1.59 4.29 12.52", "O 1.20 2.48 12.13", "O 4.83 0.56 11.55", "H 7.69 2.01 11.50", "H 1.78 2.36 11.36", "H 2.86 12.35 11.22", "H 4.20 6.61 11.07", "O 6.90 2.05 10.95", "O 3.86 5.77 10.75", "H 3.81 1.48 10.73", "O 3.16 2.10 10.28", "O 1.09 6.85 8.84", "O 10.19 10.01 8.83", "Si 3.48 2.70 8.83", "O 4.82 3.60 8.82", "O 8.54 0.42 8.81", "Si -0.20 5.90 8.80", "Si 8.90 9.06 8.80", "Si 5.16 12.21 8.78", "O 11.34 6.75 8.40", "O 2.20 3.58 8.38", "O 7.59 9.90 8.38", "O 5.90 0.36 8.37", "Si 8.75 4.14 8.33", "Si 12.48 0.99 8.30", "Si 1.32 10.51 8.29", "Si 5.05 7.32 8.29", "O 9.63 2.79 8.28", "O 5.92 5.97 8.28", "O -1.53 12.35 8.26", "O 2.20 9.18 8.24", "O -0.20 10.14 7.93", "O 10.98 0.61 7.87", "O 7.26 3.79 7.86", "O 3.54 6.98 7.85", "Si 5.78 4.42 7.83", "Si -1.67 10.79 7.83", "Si 9.50 1.25 7.82", "Si 2.07 7.62 7.82", "O 5.31 10.97 7.75", "O 9.07 7.84 7.75", "O -0.05 4.70 7.73", "O 3.65 1.51 7.72", "O 9.41 5.24 7.36", "Si 10.13 6.69 7.34", "O 0.24 2.11 7.33", "Si 1.00 3.54 7.33", "Si 6.38 9.85 7.31", "Si 4.69 0.37 7.30", "O 1.90 11.62 7.28", "O 5.69 8.39 7.26", "O 5.17 4.31 6.34", "O 10.59 10.65 6.33", "O 1.44 7.48 6.33", "O 8.89 1.12 6.33"]}, "beyond_DFT": {"method": "The RPA is exact exchange and the random-phase approximation's correlation on PBEsol's orbitals, in our DFT code, as single points without spin on the r²SCAN+rVV10 structures, and rSE adds renormalised single excitations. The slabs have one shifted k-point, or 2×2 where that needed a large correction, and 10 Å or more of vacuum, and the response a cutoff of 200 eV, with our DFT code's own corrections for the mesh and that cutoff. A 2×2 mesh moved three such energies by at most 2%, and six with large corrections by 1 to 22% (about 0.02 eV at most). 400 eV moved three on Si(100) by about 1%. These values haven't been checked against measurements.", "k_mesh": "1×1", "reaction": "HF(g) → HF(surface, split or whole)", "mean_from_the_starting_surface_eV": {"RPA": -0.73, "RPA+rSE": -0.85}}, "run_times": ["r²SCAN+rVV10 relaxation of the starting surface in our DFT code, with other functionals' single points (112 atoms): 327 s on 16 vCPUs (AMD EPYC).", "r²SCAN+rVV10 relaxations of a gas in our DFT code, with other functionals' single points, 3 runs (2 to 5 atoms): 69 to 1,851 s each on 8 vCPUs (AMD EPYC).", "r²SCAN+rVV10 relaxations with the treatment undone, in our DFT code (112 atoms): 93 s on 16 vCPUs (AMD EPYC).", "HSE06 single points in our DFT code, from r²SCAN+rVV10's states (112 atoms): 36 s on one H100.", "basin hopping on the learned potentials PET-MAD-XS and PET-MAD-S (1.6), 2 runs (128 atoms): 4,566 to 5,911 s each on 16 vCPUs (AMD EPYC).", "r²SCAN+rVV10 relaxations of a coverage's candidates in our DFT code, with other functionals' single points (128 atoms): 3,232 s on 16 vCPUs (AMD EPYC).", "relaxations with a learned potential, and not DFT (128 atoms): 2 s on one shared H100.", "r²SCAN+rVV10 relaxations of the surfaces that products leave behind, in our DFT code, with other functionals' single points (123 atoms): 2,843 s on 16 vCPUs (Intel Xeon).", "HSE06 single points in our DFT code, from r²SCAN+rVV10's states (128 atoms): 71 s on one H200.", "the RPA on PBEsol's orbitals, in our DFT code, 3 runs (2 to 128 atoms): 10 to 76 s each on one H200."]}